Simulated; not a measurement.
{"formula": "Sr3O2F", "space_group": "Cmcm", "property": "electric field gradients and quadrupole couplings", "method": {"name": "r²SCAN", "program": "dft", "known_error": "In our tests on 74 crystals, 83 quadrupole couplings of various elements lay typically 10% from the measured ones, and within 25% four times in five, though small ones can be far off."}, "notes": ["The gradients are for atoms at rest. Vzz is the tensor's principal value of largest size. A coupling is the size of eQVzz/h, for the isotope's tabulated quadrupole moment Q (Stone, IAEA, INDC(NDS)-0833, 2021). A site's number counts its element's sites in the structure's order."], "caution": "Some of these results are doubtful; see the notes after them.", "values": {"sites": {"Sr1": {"Vzz_1e21_V_per_m2": -13.8, "asymmetry": 0.39, "isotope": "87Sr", "quadrupole_coupling_size_MHz": 102, "highest_NQR_line_MHz": 16.7}, "Sr2": {"Vzz_1e21_V_per_m2": 12.2, "asymmetry": 0.18, "isotope": "87Sr", "quadrupole_coupling_size_MHz": 90.2, "highest_NQR_line_MHz": 15.0}, "O": {"Vzz_1e21_V_per_m2": 0.84, "asymmetry": 0.77, "Vzz_axis": "at 35° to its shortest bond (to Sr)", "isotope": "17O", "quadrupole_coupling_size_MHz": 0.52, "highest_NQR_line_MHz": 0.143}, "F": {"Vzz_1e21_V_per_m2": 1.12, "asymmetry": 0.69}}}, "structure": {"cell": {"a": 13.812, "b": 7.846, "c": 5.056}, "sites": [["Sr", "4c", 0, 0.223, 0.25], ["Sr", "8g", 0.1843, 0.8428, 0.25], ["O", "8g", 0.1731, 0.1546, 0.25], ["F", "4c", 0, 0.8822, 0.25]], "relaxed_in": "r²SCAN", "starting_structure": "a calculated one from the Alexandria database"}, "ground_state": {"method": "r²SCAN", "program": "dft", "energy_above_hull_meV_per_atom": 100, "magnetic_order": "none"}, "notes_on_the_results": {"notes": ["By Löwdin's projections, O's p orbital along the axis of Vzz holds 1.66 electrons, and the two across it 1.68 each on average. These counts move charge from anions to cations, so they compare only between sites with like neighbours, and to about 0.03 electron. In our tests an imbalance of under 0.2 electron followed the gradient poorly.", "At Sr1, Sr2 and F, a coarser mesh of k-points may change the gradient by up to a quarter, or by 0.04 × 10²¹ V/m² where it is small.", "The remaining notes are on the crystal's structure and ground state.", "The ground state's bands, in r²SCAN, touch or overlap only slightly, and that functional can close a real gap."]}, "run_times": {"this_property": ["r²SCAN single point with electric field gradients, 2 runs (12 atoms): 10 s (320 k-points) and 18 s (704 k-points) on 16 vCPUs (Intel Xeon).", "r²SCAN single point (12 atoms, 320 k-points): 16 s on 16 vCPUs (Intel Xeon).", "Together these used 12 vCPU-minutes."]}}